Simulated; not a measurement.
{"formula": "MoS2", "space_group": "P6_3/mmc", "property": "point defect", "of": {"defect": "Pb on Mo's site"}, "method": {"name": "HSE06 supercell at one k-point, with the atoms relaxed from where r²SCAN+rVV10 left them after a search in PBEsol, and corrected for its size", "program": "VASP 6.6.1, with our DFT code for the band gap and the permittivities, and pydefect 0.10.1 for the correction", "known_error": "This sort of defect wasn't checked systematically, but donors' levels deeper than 0.1 eV were 0.3 eV from measured ones on average, and anion vacancies' 0.5 eV; those tests had no relaxation in the hybrid. This method failed a later check on impurities of many sorts, though it would have passed without the cases in Ge. It missed 11 of 52 measured levels, and we allowed at most a fifth. With each missed one put at a band edge, it was off by 17% of the gap on average, and a guess of mid-gap by 24%. That leaves out 54 more, which it hadn't settled or hadn't been run for. Of the 33 in hosts other than Ge it missed 2, and was off by 9%, against that guess's 24%."}, "notes": ["Charges from +2 to −2 were calculated, in a supercell of 54 atoms whose images lie 9.5 Å apart. There, at one mean-value k-point, away from Γ, VASP relaxed 19 defect structures with PBEsol, and then, with r²SCAN+rVV10, the best at each charge that the defect held. A relaxation stops, often at its first step in the second functional, once it is predicted to gain under 4 meV more in the first or 8 meV in the second, and that gain is counted. One that runs out of steps may have up to 50 meV left. The size correction (after Kumagai and Oba) uses a static permittivity of 5.8 to 14.8 by axis.", "An electron that might trap itself beside it wasn't sought."], "caution": "Some of these results are doubtful; see the notes after them.", "values": {"stable_charges": null, "transition_levels": null}, "structure": {"cell": {"a": 3.173, "c": 12.435}, "sites": [["Mo", "2c", "1/3", "2/3", 0.25], ["S", "4f", "1/3", "2/3", 0.6249]], "relaxed_in": "r²SCAN+rVV10", "starting_structure": "a measured one from the Crystallography Open Database"}, "ground_state": {"method": "r²SCAN+rVV10", "program": "our DFT code", "energy_above_hull_meV_per_atom": 0, "magnetic_order": "none"}, "notes_on_the_results": {"notes": ["VASP then relaxed the perfect cell and five of the defect's structures in HSE06, on the same lattice but without dispersion forces. The perfect cell's atoms moved by up to 0.02 Å, which gained 0.19 eV, and the defect's structures were given the same moves beforehand. The valence-band top is the perfect cell's highest level, moved by r²SCAN's step from its k-point to the true top. The gap of 1.45 eV is HSE06's by our DFT code on r²SCAN's structure, less the 0.02 eV by which relaxing narrowed it at the cell's k-point.", "With r²SCAN+rVV10, VASP also ran the states that are stable or nearly so in a larger supercell, of 114 atoms whose images lie 13.8 Å apart, but at a charge of +2, a carrier that was held in the first cell didn't stay localised there. So they all keep the first cell's energies, of which that state's is less sure than usual.", "Its levels in HSE06 aren't settled, since not every run finished soundly.", "Counting from the valence-band top, the study from r²SCAN+rVV10's energies, in HSE06's gap of 1.47 eV on r²SCAN's structure, has (0/−1) at 0.59 eV; (−1/−2) at 1.17 eV.", "These further numbers aren't settled. By HSE06's own states, at +1, 0, −1 and −2, (0/−1) lies 0.56 eV above the valence-band top, and (−1/−2) lies 0.21 eV below the conduction-band bottom.", "This defect has settled charges or levels only in r²SCAN+rVV10, so no other functional confirms them.", "Across a series of dopants on Mo's site in this crystal, r²SCAN+rVV10, HSE06 and DD-RSH-CAM agree on the trend of the levels that all three give as values. Among 20 dopants, 224 pairs of those levels have the same charges and lie at least 5% of the gap apart in some functional, and all three put 224 of these pairs in the same order. That leaves out any level that one of them doesn't settle, on which they may agree less. On whether a dopant can turn positive, negative, both or neither anywhere in the gap, they agree for 19 of the 20 whose stable charges all three give.", "The remaining notes are on the crystal's structure and ground state.", "At its size, the gap in r²SCAN+rVV10 is typically 20 to 40% too narrow, by our tests, and can be under half the real one."]}, "run_times": {"this_property": ["Our DFT code, r²SCAN single point, 2 runs (6 atoms): 4 s (98 k-points) and 9 s (432 k-points) on 4 vCPUs (Intel Xeon).", "Our DFT code, r²SCAN single point with band energies, 4 runs (6 atoms): from 7 s (98 k-points, bands at 8 k-points) to 11 s (98 k-points, bands at 79 k-points) on 4 vCPUs (Intel Xeon), summing to 34 s.", "Our DFT code, HSE06 single point with band energies (6 atoms, 243 k-points, bands at 4 k-points): 47 s on 16 vCPUs (Intel Xeon).", "Our DFT code, r²SCAN DFPT Γ-point phonons, permittivity and Born charges with their ground state (6 atoms, 243 k-points, further k-points of its own for the field's response): 12 s on 16 vCPUs (Intel Xeon).", "pydefect, finite-size charge corrections, 26 runs: 2 to 3 s each on 4 vCPUs (AMD EPYC), summing to 69 s.", "Its runs, timed or not, include those on the perfect crystal, and the semilocal search for the defect's structures."]}}